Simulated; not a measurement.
{"material": "Na₀.₅Ag₀.₅NbO₃/NaTaO₃ on Na₀.₅Ag₀.₅NbO₃(001)", "family": "junctions of perovskite oxides", "design": {"substrate": "Na0.5Ag0.5NbO3", "face": "001", "first": "Na0.5Ag0.5NbO3", "second": "NaTaO3"}, "junction": "Na₀.₅Ag₀.₅NbO₃/NaTaO₃ on Na₀.₅Ag₀.₅NbO₃(001)", "structure": "perovskite", "substrate": "Na₀.₅Ag₀.₅NbO₃", "face": "(001)", "method": {"program": "dft", "version": "0.2.0 for most permittivities and relaxations of superlattices", "settings": "PAW at 520 eV. Each layer is relaxed in r²SCAN as a strained bulk crystal. Its band edges are those of a dielectric-dependent hybrid, which is PBE0 with its share of exact exchange set once to the inverse of the layer's electronic permittivity in r²SCAN. r²SCAN adds the shifts from a finer k-mesh and from spin–orbit coupling. The potentials at the atoms of an r²SCAN superlattice line up the two layers, whose middles are held while the interfaces relax, and the barriers are the mean of its two interfaces'."}, "check_against_measurements": {"summary": "The barrier for holes was compared with five measured junctions (Schafranek et al., 2011; Treske et al., 2015; Baniecki et al., 2017; Kim et al., 2019; Hoffmann et al., 2026), which are too few for a verdict. Two of the five are photoemission values that their authors think 0.3 and 0.4 eV too small, and two more junctions were left out since laboratories disagree. Its mean error was 0.58 eV in a value, more than the measured values' mean size of 0.34 eV, and 0.43 eV in a change between two junctions, which beats predicting no change (0.73 eV) only through one of the five. Two barriers calculated as 1.1 eV were measured as 0.16 and 0.30 eV, and one calculated as −0.54 eV as 0.15 eV. HSE06, which hadn't been chosen beforehand, did better on the same five, with 0.37 eV in a value and 0.16 eV in a change. The barrier for electrons did worse than predicting no change, with a mean error of 1.2 eV on six junctions, whose values were derived from valence offsets and gaps, or from tunnelling fits that their authors call underestimates (Kim et al., 2017 and 2019; Cho et al., 2021). Alloys and the gaps are unchecked.", "properties": {"barrier for holes": {"bar": "missed, with too few cases, an error in a change of 0.43 eV, against a bar of 0.35 and 0.73 for predicting no change, and an error in a value of 0.58 eV, against a bar of 0.17", "least_change_taken_as_resolved": "0.75 eV"}}, "failed": {"barrier for electrons": "an error in a change of 0.83 eV, against a bar of 0.13 and 0.27 for predicting no change"}}, "warnings": "An alloy is one small ordered cell, the interfaces are undoped, and the atoms don't vibrate. Whether a layer could be grown, or would relax its strain, separate or take another structure, is untested. Each bulk layer keeps a centre of inversion, so a ferroelectric is calculated unpolarised. The superlattice's free planes can polarise. In five junctions with a titanate, barring their moves in the plane changed the r²SCAN line-up by up to 0.05 eV. Relaxed in the DFT code's r²SCAN, eleven alloys' lattice constants lay from 0.1% below to 0.8% above the interpolated ones, so an alloy's strains can be out by that much. Two B cations in equal amounts are in rock-salt order, whose gap may be far from a random alloy's. The layers share an AO plane at one interface and a BO₂ plane at the other, and the barriers are the mean of the two. Those planes leave no charge even where the cations' valences differ, so any electron gas is left out.", "definitions": "The barrier for electrons is the second layer's conduction edge less the first's, and that for holes is the first's valence edge less the second's. Of the four methods, the last is the result, and the only one that the check against measurements speaks of. The substrate only sets the lattice in the plane. Strain is positive under tension, against a lattice that in an alloy is interpolated linearly between calculated ones.", "barriers_from_the_first_layer_into_the_second_eV": {"r²SCAN": {"electrons": 0.804, "holes": 0.728}, "HSE06": {"electrons": 0.89, "holes": 0.619}, "dielectric-dependent hybrid": {"electrons": 1.014, "holes": 0.965}, "that hybrid with spin–orbit coupling": {"electrons": 0.908, "holes": 1.062}}, "calculated_alignment": "straddling (type I)", "layers": [{"material": "Na₀.₅Ag₀.₅NbO₃", "is_an_ordered_model_of_an_alloy": true, "strains_along_the_cell_vectors_in_the_plane_percent": [0.0, 0.0], "principal_strains_in_the_plane_percent": [-0.0, -0.0], "strain_along_the_growth_percent": 0.4, "mean_bonds_A": {"Nb–O": 1.989}, "mean_B_O_B_angles_degrees": {"in the plane": 158.2, "across the plane": 160.6}, "electronic_permittivity_r2scan": 6.39, "share_of_exact_exchange": 0.157, "orbitals_of_the_edges_r2scan": {"valence": {"O 2p": 0.421, "Ag 4d": 0.577}, "conduction": {"Nb 4d": 0.999}}, "gap_eV": {"r²SCAN": 1.636, "HSE06": 2.643, "dielectric-dependent hybrid": 2.576, "that hybrid with spin–orbit coupling": 2.486}, "structure_before_relaxing_A": {"symbols": ["O", "O", "O", "O", "O", "O", "O", "O", "O", "O", "O", "O", "Nb", "Nb", "Nb", "Nb", "Na", "Ag", "Na", "Ag"], "cell": [[5.523, 0.0, 0.0], [0.0, 5.523, 0.0], [0.0, 0.0, 7.811]], "positions": [[1.242675, 1.518825, -0.195268], [4.004175, 1.242675, 0.195268], [1.518825, 4.280325, -0.195268], [4.280325, 4.004175, 0.195268], [0.276161, 0.0, 1.95275], [2.485339, 2.7615, 1.95275], [1.242675, 1.518825, 4.100768], [4.004175, 1.242675, 3.710232], [1.518825, 4.280325, 4.100768], [4.280325, 4.004175, 3.710232], [-0.276161, 0.0, 5.85825], [3.037661, 2.7615, 5.85825], [0.0, 0.0, 0.0], [2.7615, 2.7615, 0.0], [0.0, 0.0, 3.9055], [2.7615, 2.7615, 3.9055], [2.7615, 0.0, 1.95275], [0.0, 2.7615, 1.95275], [2.7615, 0.0, 5.85825], [0.0, 2.7615, 5.85825]]}, "structure_after_relaxing_A": {"symbols": ["O", "O", "O", "O", "O", "O", "O", "O", "O", "O", "O", "O", "Nb", "Nb", "Nb", "Nb", "Na", "Ag", "Na", "Ag"], "cell": [[5.523, 0.0, 0.0], [0.0, 5.523, 0.0], [0.0, 0.0, 7.841912]], "positions": [[1.19923, 1.562246, 7.50599], [3.909585, 1.148121, 0.00231], [1.613415, 4.374879, 7.839602], [4.32377, 3.960754, 0.335922], [0.205526, 0.265527, 1.960478], [2.493394, 2.560063, 1.960478], [1.19923, 1.562246, 4.256878], [3.909585, 1.148121, 3.918646], [1.613415, 4.374879, 3.923266], [4.32377, 3.960754, 3.585034], [5.317474, -0.265527, 5.881434], [3.029606, 2.962937, 5.881434], [-0.0, 0.0, -0.0], [2.7615, 2.7615, -0.0], [-0.0, 0.0, 3.920956], [2.7615, 2.7615, 3.920956], [2.782701, -0.022257, 1.960478], [0.037446, 2.722752, 1.960478], [2.740299, 0.022257, 5.881434], [-0.037446, 2.800248, 5.881434]]}}, {"material": "NaTaO₃", "is_an_ordered_model_of_an_alloy": false, "strains_along_the_cell_vectors_in_the_plane_percent": [0.6, 0.6], "principal_strains_in_the_plane_percent": [0.6, 0.6], "strain_along_the_growth_percent": -0.06, "mean_bonds_A": {"Ta–O": 1.984}, "mean_B_O_B_angles_degrees": {"in the plane": 158.6, "across the plane": 157.6}, "electronic_permittivity_r2scan": 4.75, "share_of_exact_exchange": 0.211, "orbitals_of_the_edges_r2scan": {"valence": {"O 2p": 0.993}, "conduction": {"O 2p": 0.014, "Ta 5d": 0.986}}, "gap_eV": {"r²SCAN": 3.168, "HSE06": 4.151, "dielectric-dependent hybrid": 4.556, "that hybrid with spin–orbit coupling": 4.455}, "structure_before_relaxing_A": {"symbols": ["O", "O", "O", "O", "O", "O", "O", "O", "O", "O", "O", "O", "Ta", "Ta", "Ta", "Ta", "Na", "Na", "Na", "Na"], "cell": [[5.523, 0.0, 0.0], [0.0, 5.523, 0.0], [0.0, 0.0, 7.737129]], "positions": [[1.242675, 1.518825, -0.193404], [4.004175, 1.242675, 0.193404], [1.518825, 4.280325, -0.193404], [4.280325, 4.004175, 0.193404], [0.276184, 0.0, 1.934282], [2.485316, 2.7615, 1.934282], [1.242675, 1.518825, 4.061969], [4.004175, 1.242675, 3.67516], [1.518825, 4.280325, 4.061969], [4.280325, 4.004175, 3.67516], [-0.276184, 0.0, 5.802847], [3.037684, 2.7615, 5.802847], [0.0, 0.0, 0.0], [2.7615, 2.7615, 0.0], [0.0, 0.0, 3.868565], [2.7615, 2.7615, 3.868565], [2.7615, 0.0, 1.934282], [0.0, 2.7615, 1.934282], [2.7615, 0.0, 5.802847], [0.0, 2.7615, 5.802847]]}, "structure_after_relaxing_A": {"symbols": ["O", "O", "O", "O", "O", "O", "O", "O", "O", "O", "O", "O", "Ta", "Ta", "Ta", "Ta", "Na", "Na", "Na", "Na"], "cell": [[5.523, 0.0, 0.0], [0.0, 5.523, 0.0], [0.0, 0.0, 7.760723]], "positions": [[1.20317, 1.556718, 7.489881], [3.96467, 1.204782, 0.270842], [1.55833, 4.318218, 7.489881], [4.31983, 3.966282, 0.270842], [0.378624, 0.065463, 1.940181], [2.382876, 2.826963, 1.940181], [1.20317, 1.556718, 4.151203], [3.96467, 1.204782, 3.60952], [1.55833, 4.318218, 4.151203], [4.31983, 3.966282, 3.60952], [5.144376, -0.065463, 5.820542], [3.140124, 2.696037, 5.820542], [0.0, -0.0, -0.0], [2.7615, 2.7615, -0.0], [0.0, 0.0, 3.880362], [2.7615, 2.7615, 3.880362], [2.784161, -0.116364, 1.940181], [-0.022661, 2.645136, 1.940181], [2.738839, 0.116364, 5.820542], [0.022661, 2.877864, 5.820542]]}}], "superlattice": {"thicknesses_A": {"Na₀.₅Ag₀.₅NbO₃": 21.6, "NaTaO₃": 25.2}, "atoms_held": [1, 3, 6, 8, 11, 14, 17, 20, 23, 26, 29, 31, 34, 36, 39, 42, 45, 48, 51, 53, 56, 59, 63, 66, 70, 73, 76, 79, 82, 85, 89, 92, 95, 98, 102, 105, 108, 111, 115, 118], "structure_before_relaxing_A": {"symbols": ["O", "O", "O", "O", "O", "O", "O", "O", "O", "O", "O", "O", "O", "O", "O", "O", "O", "O", "O", "O", "O", "O", "O", "O", "O", "O", "O", "O", "O", "O", "O", "O", "O", "Nb", "Nb", "Nb", "Nb", "Nb", "Nb", "Nb", "Nb", "Nb", "Nb", "Nb", "Na", "Na", "Na", "Ag", "Ag", "Ag", "Na", "Na", "Ag", "Ag", "Ag", "O", "O", "O", "O", "O", "O", "O", "O", "O", "O", "O", "O", "O", "O", "O", "O", "O", "O", "O", "O", "O", "O", "O", "O", "O", "O", "O", "O", "O", "O", "O", "O", "O", "O", "O", "O", "O", "O", "O", "Ta", "Ta", "Ta", "Ta", "Ta", "Ta", "Ta", "Ta", "Ta", "Ta", "Ta", "Ta", "Ta", "Na", "Na", "Na", "Na", "Na", "Na", "Na", "Na", "Na", "Na", "Na", "Na", "Na"], "cell": [[5.523, 0.0, 0.0], [0.0, 5.523, 0.0], [0.0, 0.0, 46.787608]], "positions": [[1.19923, 1.562246, 46.451686], [1.19923, 1.562246, 7.50599], [1.19923, 1.562246, 15.347902], [3.909585, 1.148121, 7.844222], [3.909585, 1.148121, 15.686134], [1.613415, 4.374879, 46.785298], [1.613415, 4.374879, 7.839602], [1.613415, 4.374879, 15.681514], [4.32377, 3.960754, 8.177834], [4.32377, 3.960754, 16.019746], [0.205526, 0.265527, 1.960478], [0.205526, 0.265527, 9.80239], [0.205526, 0.265527, 17.644302], [2.493394, 2.560063, 1.960478], [2.493394, 2.560063, 9.80239], [2.493394, 2.560063, 17.644302], [1.19923, 1.562246, 4.256878], [1.19923, 1.562246, 12.09879], [1.19923, 1.562246, 19.940702], [3.909585, 1.148121, 3.918646], [3.909585, 1.148121, 11.760558], [3.909585, 1.148121, 19.60247], [1.613415, 4.374879, 3.923266], [1.613415, 4.374879, 11.765178], [1.613415, 4.374879, 19.60709], [4.32377, 3.960754, 3.585034], [4.32377, 3.960754, 11.426946], [4.32377, 3.960754, 19.268858], [5.317474, 5.257473, 5.881434], [5.317474, 5.257473, 13.723346], [3.029606, 2.962937, 5.881434], [3.029606, 2.962937, 13.723346], [3.029606, 2.962937, 21.565258], [0.0, 0.0, 0.0], [0.0, 0.0, 7.841912], [0.0, 0.0, 15.683824], [2.7615, 2.7615, 7.841912], [2.7615, 2.7615, 15.683824], [0.0, 0.0, 3.920956], [0.0, 0.0, 11.762868], [0.0, 0.0, 19.60478], [2.7615, 2.7615, 3.920956], [2.7615, 2.7615, 11.762868], [2.7615, 2.7615, 19.60478], [2.782701, 5.500743, 1.960478], [2.782701, 5.500743, 9.80239], [2.782701, 5.500743, 17.644302], [0.037446, 2.722752, 1.960478], [0.037446, 2.722752, 9.80239], [0.037446, 2.722752, 17.644302], [2.740299, 0.022257, 5.881434], [2.740299, 0.022257, 13.723346], [5.485554, 2.800248, 5.881434], [5.485554, 2.800248, 13.723346], [5.485554, 2.800248, 21.565258], [1.20317, 1.556718, 23.234597], [1.20317, 1.556718, 30.99532], [1.20317, 1.556718, 38.756043], [3.96467, 1.204782, 23.776281], [3.96467, 1.204782, 31.537004], [3.96467, 1.204782, 39.297727], [3.96467, 1.204782, 0.270842], [1.55833, 4.318218, 23.234597], [1.55833, 4.318218, 30.99532], [1.55833, 4.318218, 38.756043], [4.31983, 3.966282, 23.776281], [4.31983, 3.966282, 31.537004], [4.31983, 3.966282, 39.297727], [4.31983, 3.966282, 0.270842], [0.378624, 0.065463, 25.44562], [0.378624, 0.065463, 33.206343], [0.378624, 0.065463, 40.967066], [2.382876, 2.826963, 25.44562], [2.382876, 2.826963, 33.206343], [2.382876, 2.826963, 40.967066], [1.20317, 1.556718, 27.656642], [1.20317, 1.556718, 35.417365], [1.20317, 1.556718, 43.178088], [3.96467, 1.204782, 27.114959], [3.96467, 1.204782, 34.875682], [3.96467, 1.204782, 42.636405], [1.55833, 4.318218, 27.656642], [1.55833, 4.318218, 35.417365], [1.55833, 4.318218, 43.178088], [4.31983, 3.966282, 27.114959], [4.31983, 3.966282, 34.875682], [4.31983, 3.966282, 42.636405], [5.144376, 5.457537, 21.565258], [5.144376, 5.457537, 29.325981], [5.144376, 5.457537, 37.086704], [5.144376, 5.457537, 44.847427], [3.140124, 2.696037, 29.325981], [3.140124, 2.696037, 37.086704], [3.140124, 2.696037, 44.847427], [0.0, 0.0, 23.505439], [0.0, 0.0, 31.266162], [0.0, 0.0, 39.026885], [2.7615, 2.7615, 23.505439], [2.7615, 2.7615, 31.266162], [2.7615, 2.7615, 39.026885], [2.7615, 2.7615, -0.0], [0.0, 0.0, 27.385801], [0.0, 0.0, 35.146524], [0.0, 0.0, 42.907247], [2.7615, 2.7615, 27.385801], [2.7615, 2.7615, 35.146524], [2.7615, 2.7615, 42.907247], [2.784161, 5.406636, 25.44562], [2.784161, 5.406636, 33.206343], [2.784161, 5.406636, 40.967066], [5.500339, 2.645136, 25.44562], [5.500339, 2.645136, 33.206343], [5.500339, 2.645136, 40.967066], [2.738839, 0.116364, 21.565258], [2.738839, 0.116364, 29.325981], [2.738839, 0.116364, 37.086704], [2.738839, 0.116364, 44.847427], [0.022661, 2.877864, 29.325981], [0.022661, 2.877864, 37.086704], [0.022661, 2.877864, 44.847427]]}, "structure_after_relaxing_A": {"symbols": ["O", "O", "O", "O", "O", "O", "O", "O", "O", "O", "O", "O", "O", "O", "O", "O", "O", "O", "O", "O", "O", "O", "O", "O", "O", "O", "O", "O", "O", "O", "O", "O", "O", "Nb", "Nb", "Nb", "Nb", "Nb", "Nb", "Nb", "Nb", "Nb", "Nb", "Nb", "Na", "Na", "Na", "Ag", "Ag", "Ag", "Na", "Na", "Ag", "Ag", "Ag", "O", "O", "O", "O", "O", "O", "O", "O", "O", "O", "O", "O", "O", "O", "O", "O", "O", "O", "O", "O", "O", "O", "O", "O", "O", "O", "O", "O", "O", "O", "O", "O", "O", "O", "O", "O", "O", "O", "O", "Ta", "Ta", "Ta", "Ta", "Ta", "Ta", "Ta", "Ta", "Ta", "Ta", "Ta", "Ta", "Ta", "Na", "Na", "Na", "Na", "Na", "Na", "Na", "Na", "Na", "Na", "Na", "Na", "Na"], "cell": [[5.523, 0.0, 0.0], [0.0, 5.523, 0.0], [0.0, 0.0, 46.787608]], "positions": [[1.181279, 1.556962, 46.449205], [1.19923, 1.562246, 7.50599], [1.188692, 1.589759, 15.334421], [3.909585, 1.148121, 7.844222], [3.918141, 1.166508, 15.712815], [1.567817, 4.320691, 46.609117], [1.613415, 4.374879, 7.839602], [1.665274, 4.426807, 15.642968], [4.32377, 3.960754, 8.177834], [4.347767, 3.965147, 16.026916], [0.299048, 0.198365, 1.962117], [0.205526, 0.265527, 9.80239], [0.244437, 0.248547, 17.641351], [2.441105, 2.683384, 1.967834], [2.493394, 2.560063, 9.80239], [2.450513, 2.647055, 17.632876], [1.18675, 1.593638, 4.26124], [1.19923, 1.562246, 12.09879], [1.17515, 1.582745, 19.931869], [3.919398, 1.166367, 3.852215], [3.909585, 1.148121, 11.760558], [3.863814, 1.0985, 19.494956], [1.665553, 4.421217, 4.002864], [1.613415, 4.374879, 11.765178], [1.601094, 4.370035, 19.688677], [4.351511, 3.96402, 3.583959], [4.32377, 3.960754, 11.426946], [4.327742, 3.942334, 19.270059], [5.291965, 5.287031, 5.88083], [5.317474, 5.257473, 13.723346], [3.044266, 2.947943, 5.882816], [3.029606, 2.962937, 13.723346], [3.077586, 2.847495, 21.547003], [-0.014337, 0.108939, -0.001232], [0.0, 0.0, 7.841912], [0.038907, -0.137095, 15.700402], [2.7615, 2.7615, 7.841912], [2.738649, 2.640031, 15.663049], [0.040521, -0.144418, 3.90773], [0.0, 0.0, 11.762868], [0.133875, 0.025194, 19.618872], [2.734104, 2.636484, 3.93647], [2.7615, 2.7615, 11.762868], [2.906879, 2.717214, 19.568905], [2.78696, 5.424879, 1.989784], [2.782701, 5.500743, 9.80239], [2.84903, 5.384836, 17.627181], [0.006522, 2.682387, 1.952125], [0.037446, 2.722752, 9.80239], [0.041581, 2.693607, 17.639811], [2.777781, -0.028881, 5.905211], [2.740299, 0.022257, 13.723346], [5.463713, 2.78041, 5.896377], [5.485554, 2.800248, 13.723346], [5.530041, 2.839986, 21.564877], [1.201483, 1.582693, 23.239526], [1.20317, 1.556718, 30.99532], [1.201724, 1.559253, 38.753737], [3.967496, 1.209383, 23.69647], [3.96467, 1.204782, 31.537004], [3.962319, 1.203784, 39.295518], [3.880442, 1.122048, 0.168239], [1.626756, 4.386388, 23.33805], [1.55833, 4.318218, 30.99532], [1.558774, 4.3197, 38.763778], [4.332635, 3.979283, 23.835281], [4.31983, 3.966282, 31.537004], [4.320678, 3.966786, 39.29892], [4.33158, 3.930659, 0.288817], [0.354657, 0.121858, 25.448682], [0.378624, 0.065463, 33.206343], [0.37315, 0.079786, 40.968263], [2.400034, 2.786549, 25.444932], [2.382876, 2.826963, 33.206343], [2.388816, 2.815049, 40.969912], [1.194614, 1.562362, 27.670828], [1.20317, 1.556718, 35.417365], [1.197755, 1.57063, 43.189837], [3.95038, 1.191247, 27.135203], [3.96467, 1.204782, 34.875682], [3.96066, 1.203594, 42.669957], [1.560569, 4.321101, 27.631256], [1.55833, 4.318218, 35.417365], [1.575017, 4.336941, 43.161149], [4.325087, 3.958684, 27.110698], [4.31983, 3.966282, 34.875682], [4.330816, 3.963643, 42.626069], [5.22008, 5.363279, 21.553078], [5.146826, 5.449231, 29.327375], [5.144376, 5.457537, 37.086704], [5.170405, 5.397885, 44.848982], [3.138234, 2.705315, 29.32685], [3.140124, 2.696037, 37.086704], [3.128141, 2.739982, 44.855699], [0.019195, -0.057238, 23.510024], [0.0, 0.0, 31.266162], [7.8e-05, 0.002256, 39.027126], [2.760617, 2.727207, 23.504718], [2.7615, 2.7615, 31.266162], [2.762898, 2.761759, 39.027809], [2.779272, 2.831293, 0.010329], [0.001477, 0.000445, 27.388714], [0.0, 0.0, 35.146524], [-6e-06, 0.011834, 42.909554], [2.765923, 2.755308, 27.386182], [2.7615, 2.7615, 35.146524], [2.761501, 2.77789, 42.911728], [2.787922, 5.394311, 25.429602], [2.784161, 5.406636, 33.206343], [2.783105, 5.41625, 40.975621], [5.50722, 2.614496, 25.456251], [5.500339, 2.645136, 33.206343], [5.504797, 2.65093, 40.965202], [2.814856, 0.008974, 21.532497], [2.739651, 0.112369, 29.32028], [2.738839, 0.116364, 37.086704], [2.7359, 0.146688, 44.871097], [0.022292, 2.880122, 29.33014], [0.022661, 2.877864, 37.086704], [0.024258, 2.945462, 44.844035]]}}, "run_times": ["r²SCAN relaxation of a strained layer in the DFT code, 4 runs (20 atoms): 22 to 100 s each on 16 vCPUs (AMD EPYC).", "r²SCAN bands and permittivity of a strained layer in the DFT code, 2 runs (20 atoms): 90 to 101 s each on 16 vCPUs (AMD EPYC, Intel Xeon).", "r²SCAN, HSE06, dielectric-dependent hybrid and spin–orbit levels of a strained layer in the DFT code, 2 runs (20 atoms): 91 to 139 s each on 16 vCPUs (AMD EPYC, Intel Xeon).", "r²SCAN relaxation of the superlattice (120 atoms): 241 s on 16 vCPUs (AMD EPYC)."]}